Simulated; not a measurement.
{"formula": "Cu3In3SiSe8", "space_group": "P-4", "property": "surface energy and band edges", "of": {"face": "(1 0 1)", "terminations": ["Cu, with Se at 0.61 Å beneath it as cut", "Se, with Se at 0.25 Å and In at 0.75 Å beneath it as cut"]}, "method": {"name": "r²SCAN+rVV10 on a slab", "program": "dft"}, "notes": ["The cut breaks 5.6 Cu–Se (2.40 to 2.42 Å) and 2.8 In–Se (2.61 Å) bonds per nm², for the two new faces together.", "The slab's two sides differ, so its energy and stress are their means, and any pair of numbers is in the order of the terminations.", "The slab is bare and stoichiometric. A learned potential (PET-OMat) chose its cut.", "The remaining notes are on the crystal's structure and ground state.", "r²SCAN+rVV10 puts Cu's and Ag's filled d levels too high, so such a compound's gap is typically 0.6 to 1.1 eV too narrow, and can close."], "caution": "Some of these results are doubtful; see the notes after them.", "structure": {"cell": {"a": 5.76, "c": 10.985}, "sites": [["Cu", "1a", 0, 0, 0], ["Cu", "2g", 0, 0.5, 0.2668], ["In", "1c", 0.5, 0.5, 0], ["In", "2g", 0, 0.5, 0.7353], ["Si", "1b", 0, 0, 0.5], ["Se", "4h", 0.2211, 0.2524, 0.1327], ["Se", "4h", 0.2316, 0.7394, 0.3986]], "relaxed_in": "r²SCAN+rVV10", "starting_structure": "a calculated one from the Materials Project", "slab": {"atoms": 60, "thickness_A": 20.4, "surface_cell": {"a": 5.76, "b": 12.4, "gamma": 90.0}}}, "values": {"mean_surface_energy_J_per_m2": null, "ionisation_energy_eV": null, "electron_affinity_eV": null}, "ground_state": {"method": "r²SCAN+rVV10", "program": "dft", "energy_above_hull_meV_per_atom": 6, "magnetic_order": "none"}, "notes_on_the_results": {"notes": ["As cut, the slab has an electric field inside, from a polar cut or from charge that passes between its sides, and it wasn't relaxed. Another termination of this face needn't have one. Such a field tilts a slab's levels, and makes its energy depend on its thickness. So its figures are unreliable, and none is given as a value."], "on_the_method": {"known_error": "None applies, since it gives no value."}}, "run_times": {"this_property": ["The learned potential PET-OMat, first guess at the structure, which DFT may not use (15 atoms): 12 s on 4 vCPUs (AMD EPYC).", "The learned potential PET-OMat, screening and relaxations of candidate slabs, 4 runs (at most 128 atoms): from 2.0 min (1 face) to 11 min (13 faces) on 16 vCPUs, summing to 20 min.", "r²SCAN+rVV10 single point, 28 runs: from 27 s (45 atoms, 4 k-points, cell with vacuum) to 22 min (120 atoms, 25 k-points, cell with vacuum) on 16 vCPUs, summing to 2.0 h.", "r²SCAN+rVV10 single point, 3 runs (15 atoms): from 71 s (108 k-points) to 87 s (90 k-points) on 4 vCPUs (Intel Xeon), summing to 4.1 min.", "r²SCAN+rVV10 relaxation in a fixed cell, 10 runs (cell with vacuum): from 83 s (45 atoms, 8 k-points, 5 steps) to 9.8 min (75 atoms, 21 k-points, 6 steps) on 16 vCPUs, summing to 52 min.", "r²SCAN+rVV10 single point with band energies, 4 runs (cell with vacuum): from 3.9 min (90 atoms, 10 k-points, bands at 13 k-points) to 14 min (75 atoms, 40 k-points, bands at 22 k-points) on 16 vCPUs, summing to 39 min.", "r²SCAN+rVV10 single point with band energies (15 atoms, 75 k-points, bands at 1 k-point): 32 s on 4 vCPUs (Intel Xeon).", "HSE06 single point, 5 runs: from 72 s (15 atoms, 75 k-points) to 19 min (45 atoms, 8 k-points, cell with vacuum) on 16 vCPUs, summing to 40 min.", "Together these used 72 vCPU-hours.", "These runs were for 6 cuts of its faces together."]}}